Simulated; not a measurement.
{"formula": "KAg2RhCl6", "space_group": "R-3", "property": "electric field gradients and quadrupole couplings", "method": {"name": "r²SCAN+rVV10", "program": "dft", "known_error": "In our tests on 74 crystals, 83 quadrupole couplings of various elements lay typically 10% from the measured ones, and within 25% four times in five, though small ones can be far off."}, "notes": ["The gradients are for atoms at rest. Vzz is the tensor's principal value of largest size. A coupling is the size of eQVzz/h, for the isotope's tabulated quadrupole moment Q (Stone, IAEA, INDC(NDS)-0833, 2021).", "The remaining notes are on the crystal's structure and ground state.", "r²SCAN+rVV10 puts Cu's and Ag's filled d levels too high, so such a compound's gap is typically 1 to 2 eV too narrow, and can close."], "values": {"sites": {"K": {"Vzz_1e21_V_per_m2": -0.73, "asymmetry": 0.0, "isotope": "39K", "quadrupole_coupling_size_MHz": 1.07, "highest_NQR_line_MHz": 0.536}, "Ag": {"Vzz_1e21_V_per_m2": 4.82, "asymmetry": 0.0}, "Rh": {"Vzz_1e21_V_per_m2": 0.4, "asymmetry": 0.0}, "Cl": {"Vzz_1e21_V_per_m2": 16.3, "asymmetry": 0.22, "Vzz_axis": "towards a neighbouring Rh", "isotope": "35Cl", "quadrupole_coupling_size_MHz": 32.2, "highest_NQR_line_MHz": 16.2}}}, "structure": {"cell": {"a": 6.643, "c": 20.334}, "sites": [["K", "3a", 0, 0, 0], ["Ag", "6c", 0, 0, 0.1822], ["Rh", "3b", 0, 0, 0.5], ["Cl", "18f", 0.0105, 0.293, 0.567]], "relaxed_in": "r²SCAN+rVV10", "starting_structure": "a calculated one from the Alexandria database"}, "ground_state": {"method": "r²SCAN+rVV10", "program": "dft", "energy_above_hull_meV_per_atom": 39, "magnetic_order": "none"}, "notes_on_the_results": {"notes": ["By Löwdin's projections, Cl's p orbital along the axis of Vzz holds 1.64 electrons, and the two across it 1.92 each on average. These counts move charge from anions to cations, so they compare only between sites with like neighbours, and to about 0.03 electron. In our tests such counts followed large changes of a gradient, but not always those of about 10%."]}, "run_times": {"this_property": ["r²SCAN+rVV10 single point with electric field gradients (10 atoms, 196 k-points): 36 s on 4 vCPUs (Intel Xeon).", "r²SCAN+rVV10 single point (10 atoms, 196 k-points): 42 s on 4 vCPUs (Intel Xeon).", "Together these used 5.2 vCPU-minutes."]}}